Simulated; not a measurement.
{"formula": "AgTaO3", "space_group": "R-3", "property": "spin–orbit splittings at the band edges", "method": {"name": "r²SCAN with spin–orbit coupling", "program": "dft", "known_error": "In our tests on 11 semiconductors with no atom heavier than tellurium, r²SCAN's split-off energies were typically 5% under the measured ones (in Carrier and Wei, arXiv:cond-mat/0403409), while its gaps are usually too narrow, and its spin splittings have had only one test against measurement (Sakano et al., arXiv:1205.3005)."}, "notes": ["The bands, and so the gap, were made self-consistent with spin–orbit coupling, with no atom moved.", "The crystal has an inversion, which with time reversal keeps every level twofold, so no band's spins are split.", "Coordinates of k are in the reciprocal axes of the conventional cell.", "The remaining notes are on the crystal's structure and ground state.", "r²SCAN puts Cu's and Ag's filled d levels too high, so such a compound's gap is typically 0.8 to 1.5 eV too narrow, and can close."], "structure": {"cell": {"a": 5.355, "c": 16.424}, "sites": [["Ag", "6c", 0, 0, 0.1397], ["Ta", "6c", 0, 0, 0.3454], ["O", "18f", 0.0099, 0.3972, 0.9323]], "relaxed_in": "r²SCAN", "starting_structure": "a calculated one from the Open Quantum Materials Database"}, "values": {"r²SCAN_gap_without_the_coupling_eV": 2.71, "r²SCAN_gap_with_the_coupling_eV": 2.66, "valence_top_at": "near k = (0.27, −0.08, 0.67)", "conduction_bottom_at": "Γ", "valence_spin_splitting_meV": 0, "valence_spin_splitting_coefficient_α_eV_Å": 0, "conduction_spin_splitting_meV": 0, "conduction_spin_splitting_coefficient_α_eV_Å": 0}, "ground_state": {"method": "r²SCAN", "program": "dft", "energy_above_hull_meV_per_atom": 23, "magnetic_order": "none"}, "notes_on_the_results": {"notes": ["Without the coupling, neither edge is a threefold level that lies clear of the other bands, so no split-off energy is given.", "The remaining notes are on the crystal's structure and ground state.", "The crystal lies 23 meV per atom above another structure of this formula, one from the Materials Project in space group R-3c."]}, "run_times": {"this_property": ["r²SCAN+SOC single point with band energies (10 atoms, 81 k-points, with a search for the band edges over many further k-points): 8 s on 16 vCPUs (AMD EPYC)."]}}